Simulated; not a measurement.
{"formula": "Cu6WSiS8", "space_group": "P6_3mc", "property": "band gap", "method": {"name": "HSE06, without phonons or spin–orbit coupling, but for the values that name the coupling", "program": "dft", "known_error": "In our tests on nine compounds of Cu with an early transition metal, HSE06 was usually too wide, by 0.3 eV on average, and in two such oxides of Ag it was within 0.25."}, "notes": ["Whether the gap is direct is left open, since the calculated cell is nearly 4 copies of a smaller one, whose bands it folds together.", "The change that spin–orbit coupling makes to the gap is from HSE06 made self-consistent with it."], "structure": {"cell": {"a": 7.459, "c": 12.28}, "sites": [["Cu", "6c", 0.1599, 0.8401, 0], ["Cu", "6c", 0.4962, 0.5038, 0.2494], ["W", "2b", "1/3", "2/3", 0.8773], ["Si", "2a", 0, 0, 0.246], ["S", "2a", 0, 0, 0.4205], ["S", "2b", "1/3", "2/3", 0.6939], ["S", "6c", 0.1581, 0.8419, 0.1864], ["S", "6c", 0.4982, 0.5018, 0.9377]], "relaxed_in": "r²SCAN", "starting_structure": "a guess, made by putting other elements into another crystal's structure, and relaxing or resizing it with learned potentials"}, "values": {"band_gap_eV": 2.23, "gap_type": null, "least_direct_gap_eV": null, "band_gap_with_spin_orbit_eV": 2.15}, "ground_state": {"method": "r²SCAN", "program": "dft", "energy_above_hull_meV_per_atom": 0, "band_gap_eV": 1.43, "band_gap_with_spin_orbit_eV": 1.34, "magnetic_order": "none"}, "run_times": {"this_property": ["HSE06 single point with band energies, 2 runs (32 atoms): 45 s (18 k-points, bands at 1 k-point) and 97 s (48 k-points, bands at 5 k-points) on 32 vCPUs (AMD EPYC).", "HSE06+SOC single point with band energies (32 atoms, 18 k-points, bands at 1 k-point): 4.1 min on 32 vCPUs (AMD EPYC).", "Together these used 3.4 vCPU-hours."]}}